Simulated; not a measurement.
{"what": "One Ar atom of 25 eV hits amorphous HfO₂ with 6.7 OH per nm², along the normal, as an ion from a plasma would", "aimed_at": "a point 0.1 Å from the highest Hf atom", "series": "Other records change one of the energy, the projectile, the angle, the aim and the surface.", "method": "Born–Oppenheimer dynamics on r²SCAN forces from plane-wave PAW DFT in VASP, at a cutoff of 400 eV, with the PAW files O_GW_new, Hf_sv_GW, H_GW and Ar_GW, the Γ point, Gaussian smearing of 0.08 eV and no dipole correction. Our script moved the atoms by velocity Verlet, with a varying time step. The slab was relaxed in r²SCAN, to forces of 0.04 eV/Å, and starts at rest, with no thermal or zero-point motion. The Ar arrives as a neutral atom with 25 eV far from the surface, and stands for an ion that has been neutralised on its way in. The atoms at the slab's back are on weak springs, with friction and a mass of at least 16 daltons, so that they take up the shock as a deep solid would. Atoms over 6.2 Å to the side of the first contact have a weaker friction, which takes up what would have spread sideways, unless the projectile has touched them or they're off their sites. Spin-polarised states are tried as atoms come loose. They're also tried every 70 steps while a bond is broken. From 70 fs on, up to 32 more trials come every four steps while a recoil of B, C, N, O, S, Se, Mo or W that has been torn from its bonds has no moment, or has come back with a high spin (when a lower one is tried), and up to 20 of them every ten steps while a bond is broken and there's no spin. A torn recoil counts as loose. If a trial's state is lower, and the atom or group that gains the moment is loose, that gets the difference back as motion, having been pulled back by too high a state. Otherwise the difference is lost. Whatever comes clear of the slab is taken out of the cell, and its energy is corrected for the rest of its way by calculating it and the slab apart. The run ends 60 fs after the last atom had 1 eV or was on its way out, or at a limit of time or steps. It goes on for up to 510 fs after the hardest collision while a halogen, or a projectile heavier than He, is driven in and most of the energy is potential, since it may then rebound. If a bond has changed, an atom other than H is over 2 Å from its place, or the slab has gained or lost an atom, it's then relaxed with its back held, which is a sudden quench. But this flight was stopped early, at 319 fs, and wasn't relaxed, so its greatest and closest values are those up to then.", "surface": "The slab was cut from a glass that the learned potential PET-MAD-S 1.6 quenched from the melt, and that r²SCAN+rVV10 relaxed to zero stress. Its lower part is held, and carries three split water molecules. That potential placed the water, and annealed the slab, and r²SCAN+rVV10 then chose among several forms. This is one patch of 1.2 nm² of one glass, whose sites differ from each other and from other patches'. For this impact it was repeated sideways, to 2 times the area. The cell is Hf₅₆O₁₂₆H₂₈, over 239 Å², and 13.0 Å thick. Here only 44 atoms count as its back, and the rest are free.", "known_errors": "This is one trajectory, and no yield or mean. The first collision changes smoothly with the aim and the energy, but what leaves and what damage stays can change wholly with a shift of a few tenths of an Å, as a real surface's vibrations would bring. The surface is undamaged, where one under a plasma is soon disordered. The electrons stay in their ground state, so an ion's neutralisation energy and any heating of the electrons are left out. Along the part of its path that lies no more than 1 Å outside the slab, Lindhard and Scharff's formula puts the projectile's loss to them at 1.1 eV (5% of its energy), which is only a rough guide for so slow an atom, and ignores the slab's gap, which should lessen it. The usual cells' sizes and frictions were tested with the learned potential NEP89 and a ZBL repulsion, on 780 impacts of Ar at 25 to 75 eV on 13 surfaces, against cells of about 800 to 1,500 atoms, which for the amorphous ones were wider but no deeper. The projectile's fate was the same in 97%, and the energy that it kept differed by a mean 0.4% of the impact's. Where either cell lost an atom off its top, both lost as many in about 70%. The counts of broken bonds differed by 28% of their mean. This sort of impact hasn't been checked against measurements.", "doubts": ["Some of these results are doubtful; see the notes after them."], "depths": "Depths count down from the host's top, which is the highest atom of its own elements in the slab at rest, outside any loose molecule, and are negative above that. Bonds are judged by distance.", "first_atoms_near_the_line_of_flight_in_r²SCAN": [{"atom": "H", "depth_Å": -0.52, "off_the_line_by_Å": 1.48, "bonded_to": "1 O", "its_shortest_bond_Å": 0.97, "Bader_charge_e": 0.63}, {"atom": "O", "depth_Å": 0.0, "off_the_line_by_Å": 1.06, "bonded_to": "1 Hf and 1 H", "its_shortest_bond_Å": 0.97, "Bader_charge_e": -1.31}, {"atom": "Hf", "depth_Å": 1.67, "off_the_line_by_Å": 0.1, "bonded_to": "7 O", "its_shortest_bond_Å": 2.03, "Bader_charge_e": 2.67}, {"atom": "O", "depth_Å": 2.64, "off_the_line_by_Å": 1.7, "bonded_to": "2 Hf and 1 H", "its_shortest_bond_Å": 1.04, "Bader_charge_e": -1.35}], "outcome_in_r²SCAN": "The Ar is reflected, and keeps 6.83 eV (27.3% of its energy). Knocked off the top: H₂O. The computing time ran out before the impact was over, so the slab wasn't relaxed.", "the_trajectory_in_r²SCAN": {"fs": 319, "steps": 367, "the_projectile's_greatest_depth_Å": 0.01, "its_closest_approaches_Å": {"H": 1.94, "Hf": 1.81, "O": 1.79}, "what_came_clear": [{"what": "Ar", "through": "the top", "clear_after_fs": 99, "kinetic_energy_far_away_eV": 6.83, "degrees_from_the_normal": 38, "turned_by_degrees": 142, "cost_of_the_rest_of_its_way_when_taken_out_eV": 0.01}, {"what": "H₂O", "through": "the top", "clear_after_fs": 278, "from_depths_Å": [1.5, 0.9, 1.5], "kinetic_energy_far_away_eV": 0.88, "degrees_from_the_normal": 60, "cost_of_the_rest_of_its_way_when_taken_out_eV": 0.02, "kinetic_energy_of_spinning_and_vibrating_then_eV": 0.48}], "greatest_kinetic_energy_of_one_of_the_slab's_atoms_eV": {"O": {"in_the_trajectory": 7.38, "from_a_head-on_collision_of_two_free_atoms": 20.42}, "Hf": {"in_the_trajectory": 4.36, "from_a_head-on_collision_of_two_free_atoms": 14.94}, "H": {"in_the_trajectory": 1.73, "from_a_head-on_collision_of_two_free_atoms": 2.4}}, "where_the_energy_is_at_the_end_eV": {"the_motion_of_all_that_left": 8.18, "the_motion_of_all_that_stayed": 6.13, "potential_energy": 9.05, "taken_up_by_friction": 2.96, "lost_by_the_total's_error": -1.31}, "some_steps": {"columns": ["fs", "the projectile's depth, Å", "its kinetic energy, eV", "its nearest atom, Å", "the slab's kinetic energy, eV", "the potential energy, eV"], "rows": [[1.2, -3.14, 25.01, "H 3.01", 0.0, -0.01], [7.1, -2.49, 24.83, "H 2.47", 0.0, 0.16], [13.0, -1.85, 23.43, "H 2.05", 0.08, 1.5], [19.1, -1.24, 18.35, "O 1.80", 1.64, 5.04], [26.7, -0.6, 13.0, "O 2.04", 7.66, 4.35], [36.5, -0.05, 4.19, "Hf 1.81", 5.58, 15.3], [37.8, -0.02, 3.37, "Hf 1.81", 5.65, 16.06], [50.5, -0.22, 5.91, "O 2.23", 12.01, 7.18], [61.8, -0.68, 6.57, "O 2.58", 10.7, 7.89], [72.4, -1.14, 6.74, "O 2.81", 9.08, 9.38], [83.6, -1.65, 6.82, "H 2.84", 7.58, 10.81], [94.2, -2.13, 6.84, "H 3.13", 8.42, 9.94], [135.0, null, null, null, 7.95, 10.24], [296.6, null, null, null, 7.13, 8.31]]}}, "the_hardest_collision": {"about": "The step with the greatest force on the projectile, before anything had left. Its potential energy counts from the slab at rest and the projectile far away, and is a single point in each method on r²SCAN's structures.", "fs": 37.8, "depth_Å": -0.02, "nearest_atom": "Hf", "distance_Å": 1.81, "r²SCAN_force_eV_per_Å": 32.6, "the_projectile's_kinetic_energy_eV": 3.37, "potential_energy_eV": {"r²SCAN": 16.06, "r²SCAN+rVV10": 15.87, "PBEsol": 15.03, "RPBE": 16.77}, "the_methods'_spread": "1.74 eV, which is 7% of the impact's energy"}, "starting_structure": {"about": "36 atoms at and beneath the first contact, relaxed in r²SCAN. All places are in Cartesian Å, with x and y from the aim, and z from the host's top. The line of flight crosses x = y = 0 at z = -1.67.", "cell": [[10.744, 10.819, 0.0], [-11.346, 10.819, 0.0], [0.0, 0.0, 27.0]], "r²SCAN_gap_on_these_k-points_eV": 4.37, "atoms": ["H 1.40 0.50 0.52", "H 1.16 -1.90 0.03", "O 0.66 0.84 0.00", "H -1.12 2.22 -0.48", "H -2.60 -0.53 -0.83", "O 0.76 -1.90 -0.85", "H 1.77 2.43 -0.93", "H -1.45 -4.79 -1.00", "O -1.93 -1.11 -1.22", "O -1.36 1.73 -1.28", "H 1.88 5.07 -1.47", "O 2.36 2.94 -1.52", "Hf -0.09 -0.03 -1.67", "O -0.85 -4.84 -1.76", "O 2.28 -4.81 -1.77", "Hf 0.66 -3.38 -2.39", "O -3.29 3.93 -2.60", "O 1.59 0.61 -2.64", "O -3.53 0.34 -2.65", "Hf -2.36 2.10 -3.09", "Hf 3.14 1.98 -3.09", "O -0.37 -1.84 -3.15", "Hf -2.42 -1.37 -3.30", "O -2.70 -3.48 -3.39", "O 2.28 -2.85 -3.44", "O -1.08 0.49 -3.47", "H 1.53 0.16 -3.57", "O 4.00 -0.03 -3.69", "O 0.16 -4.57 -3.94", "O -1.24 3.41 -4.20", "O 1.53 -0.46 -4.88", "Hf 3.23 -1.59 -4.90", "O 2.49 2.16 -5.02", "O -2.17 -0.88 -5.32", "Hf -0.24 -0.65 -5.68", "O -0.07 1.43 -6.13"]}, "notes_on_the_results": {"doubts": ["The total energy rose by up to 1.33 eV (5% of the impact's energy).", "The run reached its limit of computing time at 319 fs, so more might yet have happened."]}, "run_times": ["r²SCAN relaxation in VASP, 2 runs (210 atoms): 3,807 to 3,943 s each on 32 vCPUs (AMD EPYC, Intel Xeon).", "single points of a free atom or molecule in VASP, in several spin states (r²SCAN), 2 runs (1 to 3 atoms): 32 to 64 s each on 16 vCPUs (AMD EPYC).", "a leg of a r²SCAN trajectory in VASP, 17 runs (211 atoms): 7,329 to 21,102 s each on 32 vCPUs (AMD EPYC).", "single points in VASP (r²SCAN, r²SCAN+rVV10, PBEsol, RPBE), 2 runs (210 to 211 atoms): 877 to 1,442 s each on 32 vCPUs (AMD EPYC).", "single points of a free atom or molecule in VASP, in several spin states (r²SCAN, r²SCAN+rVV10, PBEsol, RPBE) (1 atoms): 54 s on 16 vCPUs (AMD EPYC).", "r²SCAN single point in VASP, with Bader's charges by critic2 (210 atoms): 854 s on 32 vCPUs (AMD EPYC)."]}